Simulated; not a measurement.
{"formula": "Au4SiBi", "space_group": "Cmcm", "property": "orbital make-up of the electronic states", "method": {"name": "r²SCAN, with Löwdin's projections of the states", "program": "our DFT code", "known_error": "In our tests on 61 crystals, our DFT code and VASP agreed within 0.05 eV on a centre and 1 point on a share nine times in ten, but another choice of orbitals often changes a share by 10 to 60% of itself, and typically moves a centre by 0.1 eV, or by 0.3 for an early metal's d and 0.7 for a metal's p."}, "notes": ["Our DFT code projects the states on free atoms' orbitals, made orthogonal by Löwdin's method, and our own script averages over energy, so counts and shares are approximate.", "A shell's centre is the mean energy of the middle 80% of its filled states, over all its element's atoms, and its marks are the means around their 10% and 90% points. Its count includes its share of the bonds, so a formally empty shell has one too.", "Energies are from the Fermi level, and states are counted down to −12 eV, or −17 for Si 3p, Bi 6s and Bi 6p. A shell may have gaps between its marks, so its centre is a mean and needn't be a level. Weight in a distant band can pull a mark far out, and the centre too.", "Densities of states are of both spins, and are converged to about 5%, except beside narrow peaks and in dips. Those at the Fermi level are averaged over about 0.1 eV, so beside a steep edge they take in its tail.", "The rest of the states lies in shells that aren't named, such as most elements' outer s, or in no orbital, as between the atoms. Most metals' empty p shells aren't projected on, so their neighbours' counts and shares take in part of that weight.", "These states are calculated without spin–orbit coupling, which would split Au 5d and Bi 6p."], "structure": {"cell": {"a": 4.5, "b": 19.978, "c": 5.623}, "sites": [["Au", "4a", 0, 0, 0], ["Au", "4c", 0, 0.4423, 0.25], ["Au", "8f", 0, 0.2074, 0.0026], ["Si", "4c", 0, 0.8917, 0.25], ["Bi", "4c", 0, 0.6384, 0.25]], "relaxed_in": "r²SCAN", "starting_structure": "a calculated one from the Alexandria database"}, "values": {"filled_shells": {"Au 5d": {"electrons_per_atom": 9.7, "centre_eV": -4.9, "lower_mark_eV": -6.5, "upper_mark_eV": -3.2}, "Si 3p": {"electrons_per_atom": 3.0, "centre_eV": -4.45, "lower_mark_eV": -7.7, "upper_mark_eV": -0.8}, "Bi 6s": {"electrons_per_atom": 2.0, "centre_eV": -11.08, "lower_mark_eV": -12.2, "upper_mark_eV": -4.4}, "Bi 6p": {"electrons_per_atom": 3.1, "centre_eV": -3.36, "lower_mark_eV": -6.6, "upper_mark_eV": -0.5}}, "states_at_the_fermi_level_per_eV_per_atom": 0.3, "mean_states_per_eV_per_atom_in_ranges_from_the_fermi_level": {"−1.5 to 0 eV": 0.36, "−0.3 to 0 eV": 0.31, "0 to 0.3 eV": 0.31, "0 to 1.5 eV": 0.37}, "shares_at_the_fermi_level_percent": {"Bi 6p": 32, "Si 3p": 19, "Au 5d": 18, "the rest": 30}, "states_at_the_fermi_level_per_eV_per_atom_of_its_element": {"Au 5d": 0.082, "Si 3p": 0.35, "Bi 6s": 0.007, "Bi 6p": 0.58}}, "ground_state": {"method": "r²SCAN", "program": "our DFT code", "energy_above_hull_meV_per_atom": 72, "magnetic_order": "none"}, "notes_on_the_results": {"notes": ["Within 1.5 eV of the Fermi level the density of states, per eV and atom and averaged over about 0.1 eV, is highest (0.50) at −1.45 eV. Within 1.5 eV of the Fermi level it is lowest (0.29) at +0.10 eV.", "The remaining notes are on the crystal's structure and ground state.", "Spin–orbit coupling takes the ground state's density of states at the Fermi level from 0.30 to 0.36 per eV per atom."]}, "run_times": {"this_property": ["Our DFT code, r²SCAN single point with density of states (12 atoms, 448 k-points, 2,700-point k-mesh for the density of states): 1.8 min on 16 vCPUs (Intel Xeon)."]}}